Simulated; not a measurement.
{"formula": "CuVO3", "space_group": "R-3", "property": "lattice thermal conductivity", "of": {"temperature_K": 600}, "method": {"name": "the phonons' Boltzmann equation with three-phonon, four-phonon and isotope scattering, and wave-like tunnelling between branches, on forces from r²SCAN", "program": "The DFT code, phono3py 4.13 and FourPhonon 1.3, with our own scripts for the force constants", "known_error": "In our tests near 300 K, some in PBEsol, crystals that were too anharmonic for this method or had imaginary modes came out at 0.3 to 4 times the measured value."}, "notes": ["The crystal is taken as perfectly ordered, and any mixing of its elements on one kind of site, as in a solid solution, would usually lower the conductivity, and greatly if their masses differ widely.", "Wavevectors q are in the reciprocal axes of the conventional cell.", "The remaining notes are on the crystal's structure and ground state.", "r²SCAN puts Cu's and Ag's filled d levels too high, so such a compound's gap is typically 0.8 to 1.5 eV too narrow, and can close."], "caution": "Some of these results are doubtful; see the notes after them.", "structure": {"cell": {"a": 4.929, "c": 14.057}, "sites": [["Cu", "6c", 0, 0, 0.1415], ["V", "6c", 0, 0, 0.3552], ["O", "18f", 0.0078, 0.37, 0.9237]], "relaxed_in": "r²SCAN", "starting_structure": "a calculated one from the Materials Project"}, "values": {"conductivity_W_per_m_K": null}, "ground_state": {"method": "r²SCAN", "program": "dft", "energy_above_hull_meV_per_atom": 0, "magnetic_order": "none"}, "notes_on_the_results": {"notes": ["The conductivity isn't settled, since at 600 K the calculated widths of its phonons are on average 8.6% of their frequencies, and we trust this perturbation theory only up to 8%. The fitted force constants give no imaginary phonon.", "The solution itself came to 2.26 W/(m K), as a mean over directions. That and the figures below may be far off, and count as no values. In our tests, crystals that were too anharmonic mostly came out at 0.4 to 0.9 times their measured conductivities, but CuI at 4 times. The force constants were fitted to the forces in 142 randomly displaced supercells, with Born charges found by perturbation theory with r²SCAN.", "By direction, the solution came to 2.62 W/(m K) in the plane of a and b, and 1.53 along c.", "The heat capacity is 3.90 MJ/(m³ K). In displacements as large as classical thermal motion's, the cubic forces are 23% of the harmonic ones. The strongest bonds set that figure, which says little of a loosely held atom. Over all the modes, most of which carry little heat, the phonons' widths are on average 8.6% of their frequencies. Four-phonon collisions make 28% of the scattering of those that carry the heat.", "Half of the heat is carried by phonons below 67 cm⁻¹, and nine tenths below 328, in a spectrum that reaches 730. Half is carried by free paths of over 6.1 nm, in modes that hold 0.88% of the heat capacity. Half is carried by phonons that are faster than 3.2 km/s, and half by those that live longer than 1.7 ps. These medians follow whichever modes still carry the heat, so more scattering can raise them.", "By frequency, in steps of 100 cm⁻¹ from zero, the shares of the heat are 71, 11, 6, 5, 2 and 1%, with 5% above 600. By branch, counted from the lowest at each wavevector, the first 6 carry 19, 34, 21, 1, 1 and 2%, and the other 24 together 22%.", "These are the 8 modes with the largest shares of the heat on this mesh of 1,089 wavevectors, each with its number of equivalent wavevectors, its frequency, speed and lifetime, and their joint share: branch 3 at q = (1/11, 0, 0), ×6, 52 cm⁻¹, 7.0 km/s, 5.4 ps, 6.9%; branch 2 at q = (1/11, 0, 0), ×6, 26 cm⁻¹, 3.6 km/s, 16 ps, 5.6%; branch 3 at q = (0, 0, 1/3), ×2, 49 cm⁻¹, 5.9 km/s, 8.3 ps, 3.2%; branch 3 at q = (1/11, 0, 1/3), ×6, 65 cm⁻¹, 6.1 km/s, 2.7 ps, 2.5%; branch 2 at q = (0, 1/11, 1/3), ×6, 38 cm⁻¹, 3.5 km/s, 7.5 ps, 2.2%; branch 3 at q = (0, 1/11, 1/3), ×6, 61 cm⁻¹, 5.6 km/s, 2.5 ps, 2.0%; branch 2 at q = (1/11, 0, 1/3), ×6, 37 cm⁻¹, 3.5 km/s, 6.5 ps, 1.9%; branch 2 at q = (1/11, 1/11, 0), ×6, 45 cm⁻¹, 3.5 km/s, 6.9 ps, 1.8%. The modes nearest Γ also stand for the longer waves that the mesh misses, so their shares, and those of the lowest frequencies, depend on the mesh. The four-phonon rates are sampled at random, so the lifetime and share of a mode that is scattered mostly that way can be far off.", "It would be 30% higher without four-phonon scattering, the same with one isotope of each element, and 1% lower by relaxation times, which treat every collision as resisting the flow. Tunnelling between modes gives 33% of it, or 0.75 W/(m K), which is left out of the shares of the heat above. Tunnelling isn't calculated again for any figure in grains, with one isotope or without four-phonon scattering. Our own correction for the longest sound waves, which phono3py's mesh samples poorly, gives 8% of the conductivity. In grains of 100 nm, whose walls scatter every phonon, it is 2.07 W/(m K), or 92% as much.", "At 600 K its phonons are strongly damped. Heat then also shifts their frequencies, which is left out, and can change the value by a third or more.", "A separate calculation of its harmonic spectrum, by frozen waves, found no imaginary mode at its own wavevectors."]}, "run_times": {"this_property": ["Drawing of randomly displaced supercells: 1 s on 4 vCPUs (Intel Xeon).", "r²SCAN single point, 70 runs: from 11 s (40 atoms, 24 k-points) to 56 s (50 atoms, 16 k-points) on 16 vCPUs, summing to 25 min.", "r²SCAN single point, 76 runs: from 11 s (30 atoms, 18 k-points) to 73 s (40 atoms, 16 k-points) on 4 vCPUs, summing to 39 min.", "r²SCAN DFPT permittivity and Born charges with their ground state (10 atoms, 432 k-points, 576-point k-mesh for the field's response in a reduced basis): 6.5 min on 16 vCPUs (AMD EPYC).", "phono3py and FourPhonon, phonon Boltzmann transport with three-phonon scattering and randomly sampled four-phonon processes, after a fit of force constants to given forces (10 atoms, 1,089 three-phonon q-points): 3.7 min on 16 vCPUs (AMD EPYC).", "Together these used 12 vCPU-hours."]}}